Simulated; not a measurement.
{"formula": "TlTaS3", "space_group": "Pnma", "property": "relaxed structure and ground state", "method": {"name": "r²SCANh", "program": "dft", "in_general": "The crystal is relaxed with density functional theory in a plane-wave PAW code, using r²SCANh, a hybrid of r²SCAN with a tenth of exact exchange, with spin. DFT starts from a learned potential's guess (PET-MAD or PET-OMat) where that lies near the starting structure, and from the starting structure too where the guess goes far. A few collinear magnetic orders are tried wherever a moment survives, and the relaxation keeps the starting symmetry unless such an order lowers it. All this is at 0 K, for perfectly ordered crystals, without zero-point energy, spin–orbit coupling, a Hubbard U or long-range dispersion forces. Here r²SCAN relaxes each crystal first and searches its magnetic orders. r²SCANh then relaxes it again on a coarser k-mesh, and its energy is corrected to the usual mesh by the change that r²SCAN shows between the two. That leaves an error of about 2 meV per atom in an insulator, and up to 20 in a metal. Where both functionals give a crystal no moments and a gap of over 0.15 eV, and r²SCAN shows that the coarser mesh displaces its structure, that is corrected in the same way.", "caveats": ["Spin–orbit coupling, which is left out, may narrow this gap. In our tests on 202 insulators with thallium, pooled over methods from PBE and r²SCAN to hybrids and G₀W₀, it took 0.15 eV off the gap in the median, and up to 1.0."]}, "values": {"volume_Å3_per_atom": 23.76, "density_g_per_cm3": 6.73, "formation_energy_eV_per_atom": -0.98, "band_gap_eV": 1.22, "least_direct_gap_eV": 1.24, "magnetic_order": "none"}, "structure": {"cell": {"a": 9.347, "b": 3.518, "c": 14.448}, "sites": [["Tl", "4c", 0.0237, 0.25, 0.1726], ["Ta", "4c", 0.3392, 0.25, 0.9305], ["S", "4c", 0.247, 0.25, 0.7878], ["S", "4c", 0.3074, 0.25, 0.4999], ["S", "4c", 0.4791, 0.25, 0.098]], "relaxed_in": "r²SCANh", "starting_structure": "a measured one from the Crystallography Open Database", "before_relaxation": {"space_group": "Pnma", "cell": {"a": 9.228, "b": 3.503, "c": 14.209}, "sites": [["Tl", "4c", 0.0272, 0.25, 0.1708], ["Ta", "4c", 0.3393, 0.25, 0.9306], ["S", "4c", 0.2454, 0.25, 0.7854], ["S", "4c", 0.3105, 0.25, 0.5015], ["S", "4c", 0.4758, 0.25, 0.1]]}}, "measured": ["Measured at an unlisted temperature: a = 9.228 Å, b = 3.503 Å and c = 14.209 Å (Teske et al., Zeitschrift für anorganische und allgemeine Chemie 628, 1511, 2002; COD 1535386). The relaxed volume is 3.4% larger. In the measured cell, the relaxed fractional coordinates put every atom within 0.05 Å of its measured place."], "notes_on_the_results": {"notes": ["Relaxed TlTaS₃: space group Pnma, 20 atoms in the primitive cell, 23.76 Å³ per atom, 6.73 g/cm³", "Neighbours: Tl has 8 S at 3.13 to 3.44 Å and 2 Tl at 3.52 Å. Ta has 6 S at 2.23 to 2.75 Å [TaS₆ octahedron, uneven bonds, angles 80 to 99°]. S1 has 1 Ta at 2.23 Å and 4 Tl (2 at 3.13 and 2 at 3.23 Å). S2 has 2 Ta at 2.44 Å (92° apart) and 3 Tl (1 at 3.21 and 2 at 3.44 Å). S3 has 3 Ta (2 at 2.48 and 1 at 2.75 Å) and 1 Tl at 3.34 Å. The shortest Ta–Ta distance is 3.52 Å.", "Formation energy: −0.980 eV per atom, from hcp Tl (space group P6_3/mmc), bcc Ta (space group Im-3m) and orthorhombic S₈ (space group Fddd).", "Magnetism: no moments. No lower state with moments came from a search in r²SCAN, or from a start with high spins in r²SCANh.", "r²SCAN had relaxed the crystal to 23.76 Å³ per atom.", "Band gap (r²SCANh): 1.22 eV, indirect, from a point near k = (0.08, 0, 0) to a point near k = (0.25, 0, 0). At their nearest, the two edges' k-points lie 0.11 Å⁻¹ apart. The least direct gap is 1.24 eV, at a point near k = (0.17, 0, 0). Spin–orbit coupling, which is left out, may narrow this gap. In our tests on 202 insulators with thallium, pooled over methods from PBE and r²SCAN to hybrids and G₀W₀, it took 0.15 eV off the gap in the median, and up to 1.0. On this structure r²SCAN's gap is 0.75 eV, and its least direct gap is 0.77 eV. Here k is in the reciprocal axes of the conventional cell."]}, "run_times": {"this_calculation": ["r²SCAN single point, 4 runs (20 atoms): from 8 s (24 k-points) to 18 s (96 k-points) on 4 vCPUs (AMD EPYC), summing to 53 s.", "r²SCAN relaxation, 2 runs (20 atoms): 8 s (84 k-points, 2 steps) and 12 s (42 k-points, 9 steps) on 16 vCPUs (AMD EPYC).", "r²SCANh single point, 2 runs (20 atoms, 24 k-points): 24 s and 44 s (spin-polarised) on 16 vCPUs (AMD EPYC).", "r²SCANh single point (20 atoms, 32 k-points): 27 s on 32 vCPUs (AMD EPYC).", "r²SCANh single point, 2 runs (20 atoms, 24 k-points): 2.0 min and 3.6 min (spin-polarised) on 16 vCPUs (AMD EPYC).", "r²SCANh single point (20 atoms, 32 k-points): 78 s on 32 vCPUs (AMD EPYC).", "PBEsol+U single point (20 atoms, 6 k-points, spin-polarised): 7 s on 4 vCPUs (AMD EPYC).", "r²SCANh relaxation (20 atoms, 24 k-points, 8 steps): 96 s on 16 vCPUs (AMD EPYC).", "r²SCAN single point with band energies, 2 runs (20 atoms, 60 k-points): 10 s (bands at 11 k-points) and 11 s (bands at 88 k-points) on 16 vCPUs.", "r²SCAN single point with band energies, 2 runs (20 atoms, 60 k-points, bands at 7 k-points): 12 to 14 s each on 4 vCPUs (AMD EPYC).", "r²SCANh single point with band energies (20 atoms, 32 k-points, bands at 3 k-points): 36 s on 32 vCPUs (AMD EPYC).", "Together these used 3.7 vCPU-hours."]}}